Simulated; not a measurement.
{"formula": "SrY2Ni4Ga2", "space_group": "C2/m", "property": "electric field gradients and quadrupole couplings", "method": {"name": "r²SCAN", "program": "our DFT code", "known_error": "In our tests on 74 crystals, 83 quadrupole couplings of various elements lay typically 10% from the measured ones, and within 25% four times in five, though small ones can be far off."}, "notes": ["The gradients are for atoms at rest. Vzz is the tensor's principal value of largest size. A coupling is the size of eQVzz/h, for the isotope's tabulated quadrupole moment Q (Stone, IAEA, INDC(NDS)-0833, 2021). A site's number counts its element's sites in the structure's order."], "caution": "Some of these results are doubtful; see the notes after them.", "structure": {"cell": {"a": 10.343, "b": 4.09, "c": 7.998, "beta": 99.28}, "sites": [["Sr", "2a", 0, 0, 0], ["Y", "4i", 0.3779, 0, 0.6159], ["Ni", "4i", 0.0904, 0, 0.6257], ["Ni", "4i", 0.2577, 0, 0.9109], ["Ga", "4i", 0.3179, 0, 0.224]], "relaxed_in": "r²SCAN", "starting_structure": "a calculated one from the Open Quantum Materials Database"}, "values": {"sites": {"Sr": {"Vzz_1e21_V_per_m2": -8.26, "asymmetry": 0.08, "isotope": "87Sr", "quadrupole_coupling_size_MHz": 60.9, "highest_NQR_line_MHz": 10.1}, "Y": {"Vzz_1e21_V_per_m2": -6.58, "asymmetry": 0.89}, "Ni1": {"Vzz_1e21_V_per_m2": 5.37, "asymmetry": 0.85, "isotope": "61Ni", "quadrupole_coupling_size_MHz": 21.0, "highest_NQR_line_MHz": 11.7}, "Ni2": {"Vzz_1e21_V_per_m2": 5.52, "asymmetry": 0.16, "isotope": "61Ni", "quadrupole_coupling_size_MHz": 21.6, "highest_NQR_line_MHz": 10.9}, "Ga": {"Vzz_1e21_V_per_m2": 9.48, "asymmetry": 0.27, "Vzz_axis": "at 86° to its shortest bond (to Ni)", "isotope": "69Ga", "quadrupole_coupling_size_MHz": 39.2, "highest_NQR_line_MHz": 19.8}}}, "ground_state": {"method": "r²SCAN", "program": "our DFT code", "energy_above_hull_meV_per_atom": 39, "magnetic_order": "none"}, "notes_on_the_results": {"notes": ["By Löwdin's projections, Ga's p orbital along the axis of Vzz holds 0.88 electrons, and the two across it 0.94 each on average. These counts move charge from anions to cations, so they compare only between sites with like neighbours, and to about 0.03 electron. In our tests an imbalance of under 0.2 electron followed the gradient poorly.", "The gradient at Ni1 and Ni2 is less sure than the known error says. In our repeats of gradients over 0.3 × 10²¹ V/m² that passed our other checks, our DFT code's and VASP's sizes differed by over a quarter at 17 of 48 sites of Ni and 12 of 44 of Ir, against 4% of all others.", "At Sr, Y, Ni1 and Ni2, a coarser mesh of k-points may change the gradient by up to a quarter, or by 0.04 × 10²¹ V/m² where it is small.", "Where the asymmetry is near 1, Vzz's sign and axis say little."]}, "run_times": {"this_property": ["Our DFT code, r²SCAN single point with electric field gradients, 2 runs (9 atoms): 34 s (1,296 k-points) and 50 s (2,352 k-points) on 16 vCPUs (AMD EPYC).", "Our DFT code, r²SCAN single point (9 atoms, 576 k-points): 21 s on 16 vCPUs (AMD EPYC).", "Together these used 28 vCPU-minutes."]}}